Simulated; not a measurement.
{"formula": "La6RuAg2", "space_group": "P2_1/c", "property": "plasma frequency and Fermi velocity", "method": {"name": "r²SCAN", "program": "The DFT code and BoltzTraP2 26.3.1", "known_error": "In our tests on 28 metals, its plasma frequencies missed the measured ones by 13% in the median and were mostly too high, most of all in the magnets Fe and FeSn, at 1.7 and 2.6 times the measured."}, "notes": ["BoltzTraP2 interpolated the bands from 2107 irreducible k-points. The sums over the Fermi surface are at 300 K, without spin–orbit coupling. The plasma frequency is Drude's, unscreened. All electrons are taken to have one mean free path λ, which isn't calculated. Correlations that make electrons heavier are left out.", "These are the figures of the magnetic order that is given, and can change much with that order."], "caution": "The crystal's structure or ground state is in some doubt; see the notes after the results.", "values": {"plasma_frequency_eV": 1.87, "rms_fermi_velocity_1e5_m_per_s": 2.12, "resistivity_times_mean_free_path_1e-16_ohm_m2": 31.9, "lowest_plasma_frequency_eV": 1.63, "highest_plasma_frequency_eV": 2.17, "resistivity_times_mean_free_path_along_best_axis_1e-16_ohm_m2": 25.0, "resistivity_times_mean_free_path_along_worst_axis_1e-16_ohm_m2": 39.7, "spin_polarisation_of_current_percent": -7}, "structure": {"cell": {"a": 6.578, "b": 9.56, "c": 10.788, "beta": 124.56}, "sites": [["La", "4e", 0.0525, 0.2001, 0.4667], ["La", "4e", 0.3664, 0.6647, 0.4633], ["La", "4e", 0.387, 0.0249, 0.28], ["Ru", "2a", 0, 0, 0], ["Ag", "4e", 0.0923, 0.0909, 0.7462]], "relaxed_in": "r²SCAN", "starting_structure": "a calculated one from the Alexandria database"}, "ground_state": {"method": "r²SCAN", "program": "dft", "energy_above_hull_meV_per_atom": 42, "magnetic_order": "ferromagnetic", "kind_of_order_is_decided_in_this_method": false}, "notes_on_the_results": {"notes": ["The plasma frequency is 2.17 eV at 15° from the normal to the ab plane, 1.77 along b and 1.63 at 15° from a, with a root mean square of 1.87.", "The resistivity times λ is 25.0 × 10⁻¹⁶ Ω m² at 15° from the normal to the ab plane, 34.7 along b and 39.7 at 15° from a, with a harmonic mean of 31.9.", "The mean plasma frequency is 1.28 eV for the majority spin and 1.37 eV for the minority spin, which add in squares. In these sums the two spins have 0.46 and 0.47 states per eV and atom, with root-mean-square velocities of 2.05 and 2.18 × 10⁵ m/s. With one relaxation time, the current's spin polarisation is 7%, in favour of the minority spin.", "The remaining notes are on the crystal's structure and ground state.", "The magnetic order is undecided, since the lowest states are too close to rank with confidence. DFT often gives a metal weak moments that the real one lacks, so this one's may not be real."]}, "run_times": {"this_property": ["r²SCAN single point with band energies, 13 runs (18 atoms, 180 k-points, spin-polarised): from 1.9 min (bands at 119 k-points) to 11 min (bands at 320 k-points) on 16 vCPUs, summing to 65 min.", "BoltzTraP2, band interpolation and Boltzmann transport, 5 runs (18 atoms): from 4 s (22 bands, 48 irreducible k-points) to 27 s (25 bands, 2,107 irreducible k-points) on 4 vCPUs (AMD EPYC), summing to 50 s.", "Together these used 17 vCPU-hours."]}}